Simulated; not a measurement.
{"formula": "ScCoRu2C", "space_group": "P4/mmm", "property": "Bader charges", "method": {"name": "r²SCAN, with Bader's analysis of the density", "program": "our DFT code", "known_error": "In our tests on over 100 crystals, our DFT code's and VASP's mean charges of an element differed by 0.01 e in the median, and by about 0.3 e at most, in perchlorates, where our DFT code's match a calculation with all the electrons."}, "notes": ["A Bader charge is not an oxidation state: in a salt it's usually smaller, and in an alloy it also counts how the atoms share the space.", "Our own script averages the atoms' charges, and gives any maximum of the density on a bond between two like atoms of a non-metal or metalloid to those atoms.", "Electrons between the atoms, as in an electride, count as an atom's unless the density has a maximum there.", "The remaining notes are on the crystal's structure and ground state.", "r²SCAN puts the magnetic metals Cr, Fe and Co too low in energy beside many of their compounds, so one that has been made can seem unstable, most of all where that element is among its competing phases."], "caution": "The crystal's structure or ground state is in some doubt; see the notes after the results.", "structure": {"cell": {"a": 4.082, "c": 3.792}, "sites": [["Sc", "1a", 0, 0, 0], ["Co", "1c", 0.5, 0.5, 0], ["Ru", "2e", 0, 0.5, 0.5], ["C", "1d", 0.5, 0.5, 0.5]], "relaxed_in": "r²SCAN", "starting_structure": "a calculated one from the Open Quantum Materials Database"}, "values": {"mean_charges_e": {"Sc": 1.59, "Co": 0.17, "Ru": -0.32, "C": -1.12}, "mean_basin_volumes_Å3": {"Sc": 9.7, "Co": 11.8, "Ru": 16.9, "C": 7.9}}, "ground_state": {"method": "r²SCAN", "program": "our DFT code", "energy_above_hull_meV_per_atom": 12, "magnetic_order": "antiferromagnetic"}, "notes_on_the_results": {"notes": ["The remaining notes are on the crystal's structure and ground state.", "Only some starts reach its moments, and DFT often gives such a metal moments that the real one lacks, so this one's may not be real."]}, "run_times": {"this_property": ["Our DFT code, r²SCAN single point with Bader charges (10 atoms, 648 k-points, spin-polarised): 2.2 min on 4 vCPUs (AMD EPYC)."]}}